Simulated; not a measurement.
{"property": "binding of a point defect to a dislocation", "host": "InP", "host_structure": "zinc-blende", "dislocation": "30° Shockley partial", "burgers_vector": "1/6⟨112⟩, 2.41 Å long", "line": "⟨110⟩", "glide_plane": "{111}", "core": "P core", "form": "glide set, with its core atoms paired along the line", "defect": "P vacancy", "series": ["Substitutes for P, and its vacancy, at the 30° Shockley partial (P core) in InP, by defect", "P vacancy at the dislocations of InP, by dislocation"], "definition": "The defect's energy in the perfect crystal less that at its best place found at the core, each over the same cell without it, so that a positive value means attraction. The defect is defined by the atoms added and removed, and may take any shape. The main value has the Fermi level at the middle of each method's own gap, and on each side the charge that HSE06 makes stable there, among those found. The cores' own bands keep their filling.", "cell": "A periodic cell of 576 atoms, 16.7 Å long along the line, has two straight dislocations of opposite sign, joined by a ribbon of intrinsic stacking fault. Each lies 20 Å from the nearest other, and the cell was strained to cancel its mean stress, except along the line. The two cores are chemically unlike, and can carry opposite charges, which shifts each one's electrostatic potential. One dislocation takes the defect.", "method": "Plane-wave PAW DFT in our DFT code, at 0 K, with no vibrations or spin–orbit coupling. Every run has a cutoff of 330 eV (the middle of its fade, and below the program's default for many elements) and Gaussian smearing of 0.01 eV. r²SCAN relaxed the structures, at its own lattice. The values in HSE06 and a dielectric-dependent r²SCAN hybrid (10.3% exact exchange, which is 1/ε∞ in r²SCAN) are single points on those. Each supercell's energy follows our DFT code's search for lower electronic states, magnetic ones included. The reference is a perfect supercell of 576 atoms with the same length along the line. Forces are under 0.02 eV/Å, at the k-point (¼, ¼, ¼). Charged cells have Kumagai and Oba's correction, with r²SCAN's static permittivity (a mean of 12.7), and the two cells are aligned by the potential at the atoms farthest from the cores. A charge counts only where our own test finds its carriers bound to the defect, and not spread through the cell or along a core. A carrier that only a hybrid's own relaxation would trap is missed.", "search": "At the core the learned potential PET-MAD made 64 relaxations, from unlike sites and from random leaps. At each charge of the main search another learned potential relaxed 44 starts. In 144 more in all, a neighbour had filled the vacancy. DFT relaxed 29 structures: the lowest of those and some sites picked for their strain or bonding, and at other charges its own lowest and some with a bond opened. The perfect crystal was searched likewise, with 28 in DFT.", "known_errors": "This kind of calculation missed its small check against measurements. In Si, r²SCAN binds neutral O 44% and neutral B 90% more strongly than measured, and neutral Au 53% more weakly, though measurements average over sites. A weaker check of sites, mostly against images of nitride alloys, passed with 9 of 10: in eight cases in GaN, AlN and diamond (four from one experiment) r²SCAN puts the solute on the observed side of the core, as its size alone would, and in GaN it picks the dislocation that gathers more Al, but not the one that gathers more Mg. Binding energies in other hosts, and the charge levels, are unchecked. In 15 repeats, a cell with 1.8 times the atoms changed r²SCAN's binding by 0.025 eV (3%) on average, and by up to 0.08 eV (20%) for a charged dopant in GaAs. In 5, a longer line changed it by 0.016 eV (1%) on average. In 29 random cases, two searches from different seeds, one twice as wide and neither with exchanges of atoms, gave main values within 0.05 eV in 25. For a vacancy and an interstitial in SiC they differed by 0.6 and 0.7 eV (19 and 66%). In 6 cases the energy at some charge differed by over 0.1 eV, so the other charges and the levels are less sure. On 67 bindings in 14 semiconductors, r²SCAN in VASP differed by 0.024 eV (2%) on average, and at most by 0.18 eV (43%), for Cu in InP. That leaves out five in which VASP ended in another spin state, and those in which it gave no value. In 58 tests of r²SCAN, PBEsol and RPBE on small cells, these settings gave forces within 0.5% of those at 600 eV with the default cores.", "doubts": ["A charged defect's binding here includes the electrostatic potential of a charged line, which depends on the distance to the other core, and in a real crystal on its screening."], "charge": {"at_the_core": -1, "in_the_perfect_crystal": 1}, "binding_energy_eV": {"r²SCAN": 1.19, "HSE06": 0.94, "dielectric-dependent r²SCAN hybrid": 1.15}, "agreement": "All find attraction. They span 0.25 eV, or 23% of their mean size.", "by_charge": {"+3": {"r²SCAN at the core": "changes the other dislocation's bonds, probably by passing carriers to it", "r²SCAN in the perfect crystal": "4 In at 3.13–3.14 Å from the defect's middle, 0.0 μB, and metastable, as freeing carriers to a band gains 0.08 eV"}, "+2": {"r²SCAN at the core": "not calculated", "r²SCAN in the perfect crystal": "4 In at 2.68–2.86 Å from the defect's middle, 1.0 μB, and metastable, as freeing carriers to a band gains 0.20 eV"}, "+1": {"r²SCAN at the core": "1 P + 1 In at 2.21–2.41 Å from the defect's middle, 0.0 μB", "r²SCAN in the perfect crystal": "3 In at 2.16–2.86 Å from the defect's middle, 0.0 μB", "binding_eV": {"r²SCAN": 0.74, "HSE06": 0.79}}, "0": {"r²SCAN at the core": "2 In + 1 P at 2.03–2.51 Å from the defect's middle, 1.0 μB", "r²SCAN in the perfect crystal": "4 In at 2.28–2.29 Å from the defect's middle, 1.0 μB", "binding_eV": {"r²SCAN": 1.1}}, "−1": {"r²SCAN at the core": "3 In + 1 P at 2.05–2.41 Å from the defect's middle, 0.0 μB", "r²SCAN in the perfect crystal": "4 In at 2.20–2.21 Å from the defect's middle, 0.0 μB", "binding_eV": {"r²SCAN": 1.68, "HSE06": 1.72}}, "−2": {"r²SCAN at the core": "3 In + 1 P at 2.51–3.13 Å from the defect's middle, 1.0 μB, but not stable while the clean core is neutral, so the core itself may hold these carriers", "r²SCAN in the perfect crystal": "4 In at 2.11 Å from the defect's middle, 1.0 μB, and metastable, as freeing carriers to a band gains 0.55 eV"}, "−3": {"r²SCAN at the core": "4 In + 2 P at 2.60–3.18 Å from the defect's middle, 0.0 μB, but not stable while the clean core is neutral, so the core itself may hold these carriers", "r²SCAN in the perfect crystal": "4 In at 2.02–2.03 Å from the defect's middle, 0.0 μB, and metastable, as freeing carriers to a band gains 1.07 eV"}}, "charge_levels": {"about": "Transitions between the charges that count, in eV above the perfect crystal's valence edge, so with no shallow, hydrogen-like ones. HSE06 has only the charges that r²SCAN makes stable in or near its gap, at the core or in the crystal. The core's are given only within the window in which the clean core stays neutral, as judged by the clean array's bands and by opening a bond to trap two carriers.", "r²SCAN": {"crystal's_gap": 1.03, "in_the_perfect_crystal": {"+1/−1": 0.76}, "window": [0.49, 0.99], "at_the_core": "none found", "binding_eV_with_the_Fermi_level_at_the_window's_ends": [1.14, 1.68]}, "HSE06": {"crystal's_gap": 1.36, "in_the_perfect_crystal": {"+3/+1": 0.28, "+1/−1": 1.07}, "window": [0.55, 1.29], "at_the_core": {"+1/−1": 0.6}, "binding_eV_with_the_Fermi_level_at_the_window's_ends": [0.79, 1.72]}}, "by_place": {"about": "r²SCAN's binding at each unlike place that it relaxed, with the charge +1 there and in the perfect crystal. It leaves out 1 where the defect didn't hold that charge or the other dislocation changed, which may be lower.", "columns": ["x from the core's middle (Å)", "y", "the clean site's volume (% over the crystal's)", "nearest atoms", "binding (eV)"], "rows": [[-0.2, -0.5, -4.3, "1 P + 1 In at 2.21–2.41 Å from the defect's middle", 0.74], [-0.2, -0.5, -3.5, "1 P + 1 In at 2.22–2.39 Å from the defect's middle", 0.66], [-3.8, -0.4, -4.6, "3 In at 1.98–2.83 Å from the defect's middle", 0.48], [10.1, 9.9, 0.0, "3 In at 2.30–2.34 Å from the defect's middle", -0.01, "between the dislocations"]]}, "structures_in_r²SCAN": {"about": "Of the main states. Atoms are given in Å from the middle of the defect, with z along the line, and at the core y normal to {111}. The crystal's nearest neighbours are 2.56 Å apart.", "clean_core": {"period_ang": 8.35, "in_8.35_ang_of_line": {"rings_of_3_4_5_or_7_atoms": {"5": 3}, "atoms_without_their_four_usual_neighbours": {"P bonded to 3 In and 1 P": 2}}, "shortest_and_longest_bonds_ang": {"In–P": [2.51, 2.68], "P–P": [2.24, 2.24]}, "least_and_greatest_bond_angle_deg": [89, 127]}, "at_the_core": {"ang_from_the_core's_middle": 0.6, "side": "the extra half-plane's (compressed)", "clean_site's_Voronoi_volume_percent_over_the_crystal's": -4.3, "clean_site's_neighbours": {"In": 3, "P": 1}, "electron's_potential_energy_at_the_clean_site_over_the_far_atoms'_eV": -0.63, "nearest_atoms": "3 In + 1 P at 2.05–2.41 Å from the defect's middle", "ang_off_its_site": 0.0, "host_atoms_that_moved_over_0.3_bonds": 0, "moment_added_to_the_cell_muB": 0.0, "charge_correction_eV": 0.05, "atoms": ["In -1.86 0.86 -0.15", "In 0.13 -1.95 -1.02", "P -0.21 0.12 2.31", "In 1.84 0.68 -1.41", "P 3.38 0.16 0.64", "P 1.18 -3.21 1.00", "In 2.11 1.00 2.70", "In -0.04 -2.31 3.06", "P -1.74 3.46 -0.09", "P -2.23 -3.11 -0.72", "P -3.52 0.18 1.64", "P -3.04 0.19 -2.55", "P 1.85 3.33 -1.82", "In -2.12 1.04 3.67", "In 3.57 -2.37 0.88", "In 0.68 4.34 0.20", "In -3.56 -2.36 1.37", "P 1.16 -3.15 -3.12"]}, "in_the_perfect_crystal": {"nearest_atoms": "3 In at 2.16–2.86 Å from the defect's middle", "ang_off_its_site": 0.0, "host_atoms_that_moved_over_0.3_bonds": 0, "moment_added_to_the_cell_muB": 0.0, "charge_correction_eV": 0.06, "atoms": ["In -1.04 0.57 -1.80", "In -0.08 -2.16 -0.14", "In 2.70 0.94 -0.03", "In -1.38 0.94 2.35", "P -1.16 3.21 -2.01", "P 1.13 -3.27 1.94", "P -3.56 -0.02 -2.06", "P -2.38 -3.35 -0.02", "P 0.00 -0.02 -4.11", "P 1.17 -3.35 -2.08", "P 3.61 -0.01 2.11", "P 2.40 3.43 0.00", "P -1.20 3.43 2.08", "P 0.02 -0.01 4.20", "P 3.63 -0.02 -2.14", "P -3.67 -0.03 2.08"]}}, "run_times": ["r²SCAN relaxation of the host alone in the dipole's cell, with a search for lower electronic states, in our DFT code (576 atoms): 53 s on one H100.", "a search of a defect's sites and shapes, with the learned potential PET-MAD, 2 runs (576 atoms): 226 to 298 s each on 16 vCPUs (AMD EPYC).", "r²SCAN relaxation of the defect in the dipole's cell, with a search for lower electronic states, in our DFT code, 29 runs (575 atoms): 50 to 381 s each on one H100.", "relaxations with a learned potential, and not DFT, 22 runs (575 atoms): 4 to 14 s each on one shared H100.", "HSE06 single point of the defect in the dipole's cell, with a search for lower electronic states, in our DFT code, 3 runs (575 atoms): 123 to 127 s each on one H100.", "HSE06 single point of the host alone in the dipole's cell, with a search for lower electronic states, in our DFT code (576 atoms): 116 s on one H100.", "r²SCAN relaxation of carriers that the clean core traps, in the dipole's cell, with a search for lower electronic states, in our DFT code, 2 runs (576 atoms): 64 to 370 s each on one H200.", "HSE06 single point of carriers that the clean core traps, in the dipole's cell, with a search for lower electronic states, in our DFT code (576 atoms): 123 s on one H100.", "dielectric-dependent r²SCAN hybrid single point of the defect in the dipole's cell, with a search for lower electronic states, in our DFT code (575 atoms): 159 s on one H100.", "dielectric-dependent r²SCAN hybrid single point of the host alone in the dipole's cell, with a search for lower electronic states, in our DFT code (576 atoms): 146 s on one H200.", "r²SCAN relaxation of the host alone in the perfect supercell, with a search for lower electronic states, in our DFT code (576 atoms): 46 s on one H100.", "r²SCAN relaxation of the defect in the perfect supercell, with a search for lower electronic states, in our DFT code, 28 runs (575 atoms): 47 to 193 s each on one H100.", "HSE06 single point of the defect in the perfect supercell, with a search for lower electronic states, in our DFT code, 3 runs (575 atoms): 122 to 126 s each on one H100.", "HSE06 single point of the host alone in the perfect supercell, with a search for lower electronic states, in our DFT code (576 atoms): 111 s on one H200.", "dielectric-dependent r²SCAN hybrid single point of the defect in the perfect supercell, with a search for lower electronic states, in our DFT code (575 atoms): 163 s on one H100.", "dielectric-dependent r²SCAN hybrid single point of the host alone in the perfect supercell, with a search for lower electronic states, in our DFT code (576 atoms): 148 s on one H200."]}